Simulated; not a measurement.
{"formula": "AgScO2", "space_group": "P6_3/mmc", "property": "shifts of the vibrations at Γ with pressure", "method": {"name": "harmonic modes at Γ, from force constants by perturbation theory in r²SCAN, in cells with 2% less and more volume, with the shape and atoms relaxed", "program": "The DFT code, with our own scripts for the modes and their slopes", "known_error": "In our tests on 14 insulators without moments, half of 62 measured slopes, all under 10 cm⁻¹ per GPa, were met within 0.4, and nine in ten within 1.1."}, "notes": ["A Grüneisen parameter is −d ln ν/d ln V, and a slope is that times the frequency over the bulk modulus, both at zero pressure and 0 K.", "Under 50 cm⁻¹ neither a Grüneisen parameter nor a slope counts as a value, since a small error in the forces can change them much.", "In our tests, two codes' Grüneisen parameters differed by up to 0.15 for lines above 170 cm⁻¹, and mostly by up to 0.4 for those from 90 to 150, and none under 90 was compared. For a line near 90 cm⁻¹ that pressure softens fast, they were −5.9 and −4.4.", "Polar modes are taken at their transverse frequencies.", "The remaining notes are on the crystal's structure and ground state.", "r²SCAN puts Cu's and Ag's filled d levels too high, so such a compound's gap is typically 0.8 to 1.5 eV too narrow, and can close."], "structure": {"cell": {"a": 3.204, "c": 12.401}, "sites": [["Ag", "2c", "1/3", "2/3", 0.25], ["Sc", "2a", 0, 0, 0], ["O", "4f", "1/3", "2/3", 0.0826]], "relaxed_in": "r²SCAN", "starting_structure": "a calculated one from the Materials Project"}, "values": {"highest_mode_slope_cm-1_per_GPa": 6.2, "highest_mode_gruneisen_parameter": 1.22, "least_gruneisen_parameter_of_modes_from_50_cm-1": -1.0, "modes": [{"frequency_cm-1": 36, "symmetry": "E2u", "allowed_in": "neither Raman nor infrared", "gruneisen_parameter": null, "slope_cm-1_per_GPa": null, "kinetic_energy_and_motion": "Sc 60%, O 40%"}, {"frequency_cm-1": 62, "symmetry": "E2g", "allowed_in": "Raman", "gruneisen_parameter": -1.0, "slope_cm-1_per_GPa": -0.5, "kinetic_energy_and_motion": "Ag 100%"}, {"frequency_cm-1": 93, "symmetry": "E1u", "allowed_in": "infrared", "gruneisen_parameter": -0.8, "slope_cm-1_per_GPa": -0.6, "kinetic_energy_and_motion": "Ag 41%, Sc 40%, O 19%"}, {"frequency_cm-1": 177, "symmetry": "B1g", "allowed_in": "neither Raman nor infrared", "gruneisen_parameter": 1.27, "slope_cm-1_per_GPa": 1.7, "kinetic_energy_and_motion": "Ag 94%"}, {"frequency_cm-1": 238, "symmetry": "B2u", "allowed_in": "neither Raman nor infrared", "gruneisen_parameter": 1.51, "slope_cm-1_per_GPa": 2.7, "kinetic_energy_and_motion": "Sc 78%, O 22%"}, {"frequency_cm-1": 310, "symmetry": "A2u", "allowed_in": "infrared", "gruneisen_parameter": 1.26, "slope_cm-1_per_GPa": 3.0, "kinetic_energy_and_motion": "Sc 62%, Ag 36%"}, {"frequency_cm-1": 334, "symmetry": "E2u", "allowed_in": "neither Raman nor infrared", "gruneisen_parameter": 2.42, "slope_cm-1_per_GPa": 6.1, "kinetic_energy_and_motion": "O 60%, Sc 40%; stretches Sc–O"}, {"frequency_cm-1": 344, "symmetry": "E1u", "allowed_in": "infrared", "gruneisen_parameter": 2.27, "slope_cm-1_per_GPa": 5.9, "kinetic_energy_and_motion": "O 64%, Sc 36%; stretches Sc–O"}, {"frequency_cm-1": 389, "symmetry": "E1g", "allowed_in": "Raman", "gruneisen_parameter": 1.23, "slope_cm-1_per_GPa": 3.6, "kinetic_energy_and_motion": "O 100%; stretches Sc–O"}, {"frequency_cm-1": 399, "symmetry": "E2g", "allowed_in": "Raman", "gruneisen_parameter": 1.19, "slope_cm-1_per_GPa": 3.6, "kinetic_energy_and_motion": "O 100%; stretches Sc–O"}, {"frequency_cm-1": 540, "symmetry": "A2u", "allowed_in": "infrared", "gruneisen_parameter": 1.6, "slope_cm-1_per_GPa": 6.5, "kinetic_energy_and_motion": "O 80%; stretches Ag–O and Sc–O"}, {"frequency_cm-1": 640, "symmetry": "A1g", "allowed_in": "Raman", "gruneisen_parameter": 1.22, "slope_cm-1_per_GPa": 5.9, "kinetic_energy_and_motion": "O 100%; stretches Ag–O"}, {"frequency_cm-1": 664, "symmetry": "B2u", "allowed_in": "neither Raman nor infrared", "gruneisen_parameter": 1.18, "slope_cm-1_per_GPa": 5.9, "kinetic_energy_and_motion": "O 78%, Sc 22%; stretches Sc–O and Ag–O"}, {"frequency_cm-1": 674, "symmetry": "B1g", "allowed_in": "neither Raman nor infrared", "gruneisen_parameter": 1.22, "slope_cm-1_per_GPa": 6.2, "kinetic_energy_and_motion": "O 94%; stretches Ag–O"}], "bulk_modulus_GPa": 133, "percent_change_of_axes_for_1_percent_of_volume": {"a": 0.41, "c": 0.18}}, "ground_state": {"method": "r²SCAN", "program": "dft", "energy_above_hull_meV_per_atom": 0, "magnetic_order": "none"}, "notes_on_the_results": {"notes": ["A separate calculation of its harmonic spectrum, by frozen waves, found no imaginary mode at its own wavevectors."]}, "run_times": {"this_property": ["r²SCAN relaxation in a fixed cell, 5 runs (8 atoms, 432 k-points): from 10 s (1 step) to 16 s (3 steps) on 4 vCPUs (AMD EPYC), summing to 64 s.", "r²SCAN DFPT Γ-point phonons with their ground state, 3 runs (8 atoms, 98 k-points): 26 to 27 s each on 4 vCPUs (Intel Xeon), summing to 80 s.", "Together these used 9.6 vCPU-minutes."]}}